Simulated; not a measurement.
{"formula": "EuSc(BO3)2", "space_group": "R-3", "property": "magnetic ground state among collinear orders", "method": {"name": "r²SCAN", "program": "dft", "known_error": "On compounds whose moments are Eu's in our tests, it told rightly whether a magnet has a net moment or is an antiferromagnet in 40 of 65, gave a net moment to 25 of the 51 antiferromagnets, and gave moments to all 6 that have no magnetic order. Its competing phases and elements may have used any of our builds. Put on one zero, their energies agreed within 0.13 meV per atom in nine of ten, but about one magnetic run in fifty ended in another state."}, "notes": ["The moments are spins alone, and a site's is that within a sphere whose radius is about 0.4 of its atom's shortest bond.", "r²SCAN puts Eu's filled 4f levels too high, which narrows the gap of a compound of divalent Eu or closes it, and its volume can be 5% too small. It also binds trivalent Eu too weakly, by about 0.6 eV for each Eu atom beyond its usual error, in our test against measurement.", "Beside the open 4f shell of trivalent Ce, Eu or Yb, the gap in r²SCAN usually opens at the 4f levels, and was 4 to 8 times too narrow in our tests on five oxides."], "caution": "Some of these results are doubtful; see the notes after them.", "structure": {"cell": {"a": 4.906, "c": 16.209}, "sites": [["Eu", "3a", 0, 0, 0], ["Sc", "3b", 0, 0, 0.5], ["B", "6c", 0, 0, 0.2434], ["O", "18f", 0.0278, 0.2933, 0.2449]], "relaxed_in": "r²SCAN", "starting_structure": "a calculated one, made by putting other elements into a structure from the Materials Project or the Crystallography Open Database and relaxing it with the learned potential PET-OMat"}, "values": {"magnetic_order": "ferromagnetic", "kind_of_order_is_decided_in_this_method": false, "net_moment_μB_per_formula_unit": 6.0, "magnetisation_T": 0.62, "site_moments_μB": {"Eu": 5.99}, "list_of_orders_from_another_structure_or_filling": [{"order": "parallel spins", "energy_meV_per_magnetic_atom": 0}, {"order": "spins opposed in none of the Eu–Eu pairs at 4.88 Å, none at 4.91 Å and all at 6.09 Å", "energy_meV_per_magnetic_atom": 0.2}, {"order": "spins opposed in all of the Eu–Eu pairs at 4.88 Å, none at 4.91 Å and half at 6.09 Å", "energy_meV_per_magnetic_atom": 0.8}, {"order": "spins opposed in none of the Eu–Eu pairs at 4.88 Å, all at 4.91 Å and half at 6.09 Å", "energy_meV_per_magnetic_atom": 0.9}]}, "ground_state": {"method": "r²SCAN", "program": "dft", "energy_above_hull_meV_per_atom": 22}, "notes_on_the_results": {"notes": ["By their coarse meshes of k-points, the list's energies can be several meV off.", "The runs in the list of orders had another structure, spin state or filling of the orbitals than the ground state, so their energies don't measure the coupling of its spins.", "Its Eu has a moment of about 6 μB, which marks it as trivalent, or nearly so. The real trivalent ion has no moment in its ground state, since its orbital moment, which is left out here, cancels its spin. r²SCAN also puts its one empty majority-spin 4f level at or just above the Fermi level, which closes any real gap or makes it far too narrow.", "The magnetic order is undecided, since the lowest states are too close to rank with confidence. One of them has opposed spins and no net moment, and the values are for another.", "This is the lowest state found from 11 collinear starts. The list's distances and energies, per Eu, are from rougher runs with fewer k-points, on one structure close to the final one. With the two compared states relaxed and with the full k-points, the best other state lies 0.2 meV per Eu higher. In the rougher runs, an opposed order at +0.8 meV per Eu has a gap in r²SCAN that is 0.19 eV wider than parallel spins'. The list leaves out further states, from +1.5 up.", "Parallel spins gain 135 meV per Eu on leaving the crystal's symmetry, under which the electrons share a degenerate level's orbitals equally. That comes from filling some of those orbitals rather than others, together with the distortion, and mostly from the filling if the atoms hardly move.", "Spin–orbit coupling, which the search of orders leaves out, splits an f shell's levels by itself, so the real crystal may gain nothing by distorting.", "A distortion to a lower symmetry strains the crystal by up to 0.9% and shifts atoms by up to 0.02 Å, which is averaged out in the structure that is given."]}}